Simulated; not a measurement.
{"material": "P2₁/c Co₂Al₉(001) on Fm-3m HfN(100)", "family": "joints between two conductors", "design": {"substrate": "HfN", "film": "Co2Al9", "fit": 1}, "method": "One abrupt interface between two stoichiometric slabs in vacuum, at 0 K, with the film strained to the substrate. Indices are on the axes of each space group's standard setting. Each crystal was relaxed beforehand in r²SCAN+rVV10 in VASP. The learned potential PET-MAD ranked its faces and endings, and with D3 chose the arrangement, and but for magnetic metals and some other magnets set the film's thinning and inner displacements and each slab's far face, which DFT holds as they are. r²SCAN+rVV10 in our DFT code (PAW, 480 eV, dipole correction) relaxed up to 6 Å on each side of the interface, and the same atoms of each slab alone, for up to three pairs of endings. The values are those of the pair with the highest work of separation less the cost of its two cuts, which is the potential's less what the bare slabs gain in DFT.", "check_against_measurements": {"summary": "The works were compared with published values for 30 pairs. The 6 pairs of solid elements, whose values rest on estimated surface energies, were 0.27 J/m² off (root mean square), but the 24 of a metal on a carbide, nitride or boride, mostly measured as liquid drops and then raised by 28% (the median by which the solid metals' calculated surface energies exceed their liquids' measured surface tensions), were 1.3 J/m² too high on average, and their differences hardly beat predicting none (1.15 against 1.26 J/m²). The work functions of 41 faces, nearly all of elements, were 0.31 eV off, and 0.11 eV too low on average. Works between other compounds, and the distance, are unchecked. About a fifth of the library was added after this comparison: most of its magnets, ordered alloys and semimetals, every crystal of over 24 atoms, and those with Pr, Nd or a noble gas.", "properties": {"work of separation": {"bar": "missed, with an error in a change of 1.18 J/m², against a bar of 0.45 and 1.44 for predicting no change", "least_change_taken_as_resolved": "1.45 J/m²"}, "contact potential": {"bar": "missed, with an error in a change of 0.41 eV, against a bar of 0.30 and 0.82 for predicting no change", "least_change_taken_as_resolved": "0.45 eV"}}}, "warnings": ["Nothing tests how far the two crystals would react in time, or whether this interface could be grown. Other faces, endings or oxygen contents can give very different values."], "substrate": {"formula": "HfN", "space_group": "Fm-3m", "lattice_lengths_A": [4.514, 4.514, 4.514], "face": "(100)", "cells_in_the_ending": 1, "outer_planes_before_relaxing": "HfN, HfN at 2.3 Å", "on_the_relaxed_bare_face": "each element's outermost atom lies at a depth of 0.0 Å for N and 0.2 Å for Hf", "bare_work_function_eV": 2.15}, "film": {"formula": "Co2Al9", "space_group": "P2_1/c", "lattice_lengths_A": [6.127, 6.216, 8.448], "face": "(001)", "cells_in_the_ending": 1, "outer_planes_before_relaxing": "Co, Al₂ at 0.5 Å, Al₂ at 0.9 Å, Co at 1.4 Å", "on_the_relaxed_bare_face": "each element's outermost atom lies at a depth of 0.0 Å for Co and 0.1 Å for Al", "note": "The lattice lengths are the unstrained crystal's, and the bare levels the strained film's.", "bare_work_function_eV": 4.42}, "fit": "1 cell of Co₂Al₉(001) on 4 of HfN(100), with [010] along [011], in 40.8 Å² and 81 atoms; the film is strained by +4.2% and +2.7% in the plane and −1.5% along its normal", "values": {"work_of_separation_J_per_m2": 2.32, "shortest_distance_across_A": 1.98, "contact_potential_eV": 2.26}, "standard_errors": {}, "definitions": {"work_of_separation_J_per_m2": "The energy to part the interface into two relaxed slabs, with the film still strained.", "shortest_distance_across_A": "The shortest distance between an atom of the substrate and one of the film.", "contact_potential_eV": "The film's work function less the substrate's, on the bare faces that join."}, "search": ["the learned potential PET-MAD, with D3's dispersion, relaxed 32 placings of 2 pairs of endings, and has a work of separation of 2.30 J/m² for this one", "HfN ends, before relaxing and in one cell of its face, in HfN, HfN at 2.3 Å", "Co₂Al₉ ends, before relaxing and in one cell of its face, in Co, Al₂ at 0.5 Å, Al₂ at 0.9 Å, Co at 1.4 Å"], "other_endings": ["in the same DFT with Co₂Al₉ ending in Al, Al₃ at 0.4 Å, Al at 0.7 Å, Co at 1.8 Å, which ranks 0.38 J/m² behind: contact potential +2.01 eV and work of separation 1.97 J/m², with a bare work function of 4.16 eV for Co₂Al₉ and Al–N nearest across (its joined cell's furthest atom, of Al, moved 0.65 Å)"], "bonding": "shortest distance across 1.98 Å (Co–N, the film's atom first); contacts within 1.17 times their covalent radii and 0.7 Å of both atoms' shortest: Co–N 2.5 per nm² at 1.98 Å, Co–Hf 4.9 per nm² at 2.57–3.29 Å, Al–Hf 14.7 per nm² at 2.84–3.26 Å", "structure": {"cell_A": [[6.384, 0.0, 0.0], [0.0, 6.384, 0.0], [0.0, 0.0, 38.4]], "symbols": "Hf N Hf N Hf N Hf N Hf N Hf N Hf N Hf N Hf N Hf N Hf N Hf N Hf N Hf N Hf N Hf N Hf N Hf N Hf N Hf N Hf N Hf N Hf N Hf N Al Al Al Al Al Co Al Al Al Al Co Al Al Al Al Al Co Al Al Al Al Co Al Al Al Al Al Co Al Al Al Al Co", "substrate_atoms": 48, "positions_from_the_learned_potential_A": [[1.6, 1.6, 7.26], [0.01, 6.38, 7.06], [0.0, 6.38, 9.42], [1.6, 1.6, 9.4], [1.6, 1.6, 11.67], [0.0, 0.0, 11.67], [6.38, 0.0, 13.93], [1.6, 1.6, 13.93], [1.59, 1.62, 16.19], [6.38, 0.0, 16.21], [6.35, 6.36, 18.42], [1.59, 1.59, 18.37], [1.6, 4.79, 7.26], [0.01, 3.19, 7.06], [0.0, 3.19, 9.42], [1.6, 4.79, 9.4], [1.6, 4.79, 11.67], [0.0, 3.19, 11.67], [6.38, 3.19, 13.92], [1.6, 4.79, 13.89], [1.6, 4.76, 16.15], [6.38, 3.19, 16.28], [0.05, 3.27, 18.72], [1.64, 4.77, 18.29], [4.79, 1.6, 7.26], [3.2, 6.38, 7.06], [3.19, 6.38, 9.42], [4.79, 1.6, 9.4], [4.79, 1.6, 11.67], [3.19, 0.0, 11.67], [3.19, 0.0, 13.93], [4.79, 1.6, 13.93], [4.79, 1.62, 16.19], [3.19, 0.01, 16.25], [3.16, 6.36, 18.51], [4.76, 1.61, 18.46], [4.79, 4.79, 7.26], [3.2, 3.19, 7.06], [3.19, 3.19, 9.42], [4.79, 4.79, 9.4], [4.79, 4.79, 11.67], [3.19, 3.19, 11.67], [3.19, 3.19, 13.92], [4.79, 4.79, 13.9], [4.78, 4.77, 16.15], [3.19, 3.18, 16.28], [3.22, 3.22, 18.65], [4.77, 4.78, 18.3], [2.25, 5.72, 31.34], [3.65, 3.02, 31.29], [4.97, 0.65, 31.3], [6.26, 4.4, 31.22], [1.05, 1.83, 30.91], [4.22, 5.05, 30.05], [3.22, 0.9, 29.3], [2.03, 4.04, 29.29], [5.24, 2.84, 29.09], [6.36, 6.09, 29.07], [1.06, 1.88, 28.5], [4.26, 5.09, 27.56], [3.03, 2.54, 27.14], [1.8, 0.05, 27.13], [0.56, 3.92, 27.09], [5.75, 1.38, 26.8], [2.57, 4.59, 25.79], [3.67, 0.4, 25.27], [4.79, 3.63, 25.26], [1.58, 2.41, 24.93], [0.47, 5.61, 24.91], [5.76, 1.42, 24.4], [2.62, 4.6, 23.43], [3.8, 2.05, 23.04], [5.0, 5.92, 23.05], [6.15, 3.42, 22.97], [1.06, 0.99, 22.71], [4.26, 4.02, 21.58], [3.02, 6.22, 21.32], [2.0, 3.21, 21.28], [5.14, 1.67, 20.68], [0.24, 5.32, 21.06], [1.23, 1.17, 20.28]], "relaxed_positions_A": [[1.6, 1.6, 7.26], [0.01, 6.38, 7.06], [0.0, 6.38, 9.42], [1.6, 1.6, 9.4], [1.6, 1.6, 11.67], [0.0, 0.0, 11.67], [6.37, -0.0, 13.95], [1.59, 1.59, 13.93], [1.58, 1.61, 16.21], [6.37, -0.01, 16.24], [6.32, 6.36, 18.45], [1.56, 1.57, 18.37], [1.6, 4.79, 7.26], [0.01, 3.19, 7.06], [0.0, 3.19, 9.42], [1.6, 4.79, 9.4], [1.6, 4.79, 11.67], [0.0, 3.19, 11.67], [6.37, 3.19, 13.93], [1.59, 4.79, 13.88], [1.59, 4.75, 16.16], [6.37, 3.18, 16.3], [0.03, 3.27, 18.73], [1.62, 4.75, 18.31], [4.79, 1.6, 7.26], [3.2, 6.38, 7.06], [3.19, 6.38, 9.42], [4.79, 1.6, 9.4], [4.79, 1.6, 11.67], [3.19, 0.0, 11.67], [3.19, -0.0, 13.95], [4.78, 1.59, 13.9], [4.77, 1.6, 16.18], [3.17, -0.0, 16.26], [3.14, 6.34, 18.49], [4.73, 1.58, 18.44], [4.79, 4.79, 7.26], [3.2, 3.19, 7.06], [3.19, 3.19, 9.42], [4.79, 4.79, 9.4], [4.79, 4.79, 11.67], [3.19, 3.19, 11.67], [3.19, 3.19, 13.94], [4.78, 4.78, 13.88], [4.77, 4.76, 16.15], [3.17, 3.17, 16.28], [3.22, 3.19, 18.64], [4.75, 4.77, 18.3], [2.3, 5.73, 31.43], [3.7, 3.04, 31.38], [5.01, 0.66, 31.39], [6.3, 4.41, 31.31], [1.09, 1.85, 31.0], [4.27, 5.06, 30.14], [3.27, 0.92, 29.38], [2.08, 4.05, 29.37], [5.29, 2.86, 29.18], [6.4, 6.1, 29.16], [1.11, 1.89, 28.59], [4.31, 5.1, 27.65], [3.07, 2.55, 27.23], [1.84, 0.06, 27.22], [0.6, 3.93, 27.18], [5.79, 1.4, 26.89], [2.61, 4.6, 25.87], [3.71, 0.41, 25.33], [4.83, 3.64, 25.32], [1.62, 2.41, 25.02], [0.51, 5.59, 24.97], [5.79, 1.42, 24.48], [2.64, 4.59, 23.49], [3.84, 2.07, 23.1], [5.04, 5.94, 23.08], [6.22, 3.46, 23.06], [1.09, 1.0, 22.76], [4.31, 4.05, 21.62], [3.06, 6.23, 21.33], [2.04, 3.22, 21.29], [5.24, 1.74, 20.85], [0.25, 5.3, 21.06], [1.25, 1.2, 20.29]], "largest_force_eV_per_A": 0.054}, "run_times": ["structure search with the learned potential PET-MAD and D3 (81 atoms): 186 s on 16 vCPUs (AMD EPYC).", "r²SCAN+rVV10 relaxation of a slab in our DFT code, 5 runs (33 to 81 atoms): 46 to 306 s each on 16 vCPUs (AMD EPYC).", "r²SCAN+rVV10 single point of a slab in our DFT code, 5 runs (33 to 81 atoms): 24 to 176 s each on 16 vCPUs (AMD EPYC, Intel Xeon)."]}